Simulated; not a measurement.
{"formula": "CuBrCl4", "space_group": "C2/c", "property": "relaxed structure and formation energy", "method": {"name": "r²SCAN+rVV10", "program": "dft", "known_error": "On layered crystals in our tests, it missed measured formation enthalpies by 0.08 eV per atom and volumes by 1.9% on average. Its competing phases and elements may have used any of our builds. Put on one zero, their energies agreed within 0.13 meV per atom in nine of ten, but about one magnetic run in fifty ended in another state."}, "notes": ["A learned potential took the relaxation's first steps, and DFT finished it. No distortion of lower symmetry was looked for, except any that an order of spins or orbitals brings, so the crystal may be unstable against one.", "The hull is built from a list of measured and predicted phases of these elements, in the same method. Most of those were relaxed by a learned potential and then loosely by DFT, which in a few left the potential's cell as it was.", "In our tests the cohesive energies of 22 transition metals missed by 0.4 eV per atom on average, and a compound carries its elements' errors in proportion.", "A label such as Cl1 counts that element's sites, in the structure's order.", "The formation energy is relative to fcc Cu, solid Br₂ and Cl₂ molecules.", "Our list of phases has no other structure of this formula, so none was compared.", "Its gap is called direct or indirect in the zone of the magnetic cell, which is twice as large as the crystal's primitive cell and folds its bands.", "Without a U, the gap in r²SCAN+rVV10 of a compound with moments on an open d shell can be several times too narrow.", "r²SCAN+rVV10 can choose the wrong magnetic order, or give one to a crystal that really has none."], "values": {"formation_energy_eV_per_atom": -0.409, "energy_above_hull_meV_per_atom": 71, "cohesive_energy_eV_per_atom": 2.22, "band_gap_eV": 0.53, "gap_is_direct": true, "least_direct_gap_eV": 0.53, "density_g_per_cm3": 2.83, "volume_Å3_per_atom": 27.9, "magnetic_order": "antiferromagnetic", "kind_of_order_is_decided_in_this_method": true, "net_moment_μB_per_formula_unit": 0.0, "dimensions_of_bonding": 2, "is_polar": false, "nearest_neighbours_Å": {"Cu–Cl": 2.31, "Br–Cl": 2.37}, "neighbours": {"Cu": "6 Cl (2 at 2.31, 2 at 2.35 and 2 at 2.36 Å) [CuCl₆ octahedron, angles 85 to 94°]", "Br": "2 Cl at 2.37 Å (173° apart)", "Cl1": "2 Cu at 2.31 and 2.35 Å (94° apart)", "Cl2": "1 Cu at 2.36 Å and 1 Br at 2.37 Å (Cu–Cl–Br 112°)"}, "shortest_distances_of_other_pairs_Å": {"Cu–Cu": 3.39}, "lowest_mixture_of_other_formulas": [{"formula": "CuCl2", "space_group": "C2/m", "share_of_atoms": 0.5, "formation_energy_eV_per_atom": -0.804, "structure_is_from": "the Materials Project"}, {"formula": "BrCl", "space_group": "Cmcm", "share_of_atoms": 0.333, "formation_energy_eV_per_atom": -0.132, "structure_is_from": "the Materials Project"}, {"formula": "Cl2", "space_group": "Cmce", "share_of_atoms": 0.167, "formation_energy_eV_per_atom": -0.207, "structure_is_from": "the Materials Project"}], "energy_above_that_mixture_meV_per_atom": 71}, "structure": {"cell": {"a": 7.194, "b": 15.799, "c": 5.93, "beta": 96.48}, "sites": [["Cu", "4e", 0, 0.0523, 0.25], ["Br", "4e", 0, 0.6532, 0.25], ["Cl", "8f", 0.1867, 0.0492, 0.5924], ["Cl", "8f", 0.1782, 0.1627, 0.113]], "relaxed_in": "r²SCAN+rVV10", "before_relaxation": {"source": "a calculated one from the Alexandria database", "space_group": "C2/c", "cell": {"a": 7.225, "b": 17.309, "c": 6.082, "beta": 94.45}, "sites": [["Cu", "4e", 0, 0.0499, 0.25], ["Br", "4e", 0, 0.6475, 0.25], ["Cl", "8f", 0.1833, 0.0451, 0.5792], ["Cl", "8f", 0.1845, 0.1533, 0.109]]}}, "notes_on_the_results": {"notes": ["Through its 6 Cl, Cu shares edges with 2 Cu. That count leaves out Br.", "The strongest bonds, judged by their lengths, form layers, and the shortest contact between those is Cl–Cl at 3.28 Å."]}, "run_times": {"relaxation_and_ground_state": ["The learned potential PET-MAD, first guess at the structure, which DFT may not use (12 atoms): 10 s on 4 vCPUs (Intel Xeon).", "r²SCAN+rVV10 single point, 3 runs (12 atoms): from 10 s (45 k-points, light settings) to 25 s (40 k-points, spin-polarised, light settings) on 4 vCPUs (Intel Xeon), summing to 54 s.", "r²SCAN+rVV10 single point, 19 runs (spin-polarised): from 4 s (12 atoms, 48 k-points, light settings) to 27 s (12 atoms, 60 k-points, light settings) on 16 vCPUs, summing to 3.2 min.", "r²SCAN+rVV10 relaxation, 3 runs (spin-polarised): from 13 s (12 atoms, 120 k-points, 2 steps) to 40 s (24 atoms, 60 k-points, 6 steps) on 16 vCPUs (Intel Xeon), summing to 81 s.", "r²SCAN+rVV10 single point with band energies, 2 runs (24 atoms, 60 k-points, spin-polarised): 22 s (bands at 5 k-points) and 50 s (bands at 81 k-points) on 16 vCPUs (Intel Xeon).", "Together these used 97 vCPU-minutes."]}}